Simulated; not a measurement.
{"formula": "Cs2TeO4", "space_group": "Pnma", "property": "refractive index and optical absorption", "method": {"name": "r²SCAN by independent particles, moved to HSE06's gap, without excitons, local fields, phonons or spin–orbit coupling", "program": "dft", "known_error": "In our tests on 54 crystals with direct gaps over 1.2 eV, it missed the refractive index measured below the gap by 3% on average, while Abbe numbers were about a quarter too high, and absorption near the edge was often only half the measured."}, "notes": ["If p, d or f levels of Te form a band edge, spin–orbit coupling mixes them, which can brighten a weak or forbidden transition, though not one that parity forbids.", "The remaining notes are on the crystal's structure and ground state.", "The gap in r²SCAN is typically 20 to 30% too narrow, by our tests."], "caution": "The crystal's structure or ground state is in some doubt; see the notes after the results.", "structure": {"cell": {"a": 8.554, "b": 6.673, "c": 11.719}, "sites": [["Cs", "4c", 0.0028, 0.25, 0.2121], ["Cs", "4c", 0.3317, 0.25, 0.9169], ["Te", "4c", 0.2799, 0.25, 0.5791], ["O", "4c", 0.1946, 0.25, 0.4361], ["O", "4c", 0.4924, 0.25, 0.5733], ["O", "8d", 0.2099, 0.0271, 0.6534]], "relaxed_in": "r²SCAN", "starting_structure": "a calculated one from the Materials Project"}, "values": {"refractive_index_at_long_wavelengths": 1.67, "electronic_permittivity": 2.79, "refractive_index_at_589_nm": 1.7, "refractive_index_at_589_nm_by_polarisation": {"along a": 1.71, "along b": 1.69, "along c": 1.69}, "birefringence_at_long_wavelengths": 0.021, "birefringence_at_589_nm": 0.023, "abbe_number": 39, "onset_of_direct_absorption_at_1_per_μm_eV": 5.35, "onset_above_band_gap_eV": 0.43, "onset_of_direct_absorption_at_10_per_μm_eV": 5.62, "direct_absorption_at_589_nm_per_μm": 0, "efficiency_of_an_ideal_solar_cell_0.5_μm_thick_by_direct_absorption_percent": 0.0}, "ground_state": {"method": "r²SCAN", "program": "dft", "energy_above_hull_meV_per_atom": 0, "magnetic_order": "none"}, "notes_on_the_results": {"notes": ["Every transition is moved up by 1.18 eV, which makes the least direct gap 4.92 eV, as in HSE06. That is also its band gap.", "The transition across r²SCAN's least direct gap, at Γ, is forbidden or nearly so: its Kane energy 2|p|²/m is under 0.01 eV. The first transition at that point whose mean Kane energy is 1 eV or more lies 0.45 eV higher.", "Direct absorption that is under 1 per μm, but can still matter in a thick piece, begins at the least direct gap of 4.92 eV.", "The polarisations' onsets lie close together: their spread, from where one reaches 1 per μm to where all do, is 0.03 eV.", "Up to 12 eV, the mean ε₂, smoothed, has peaks of 4.5 at 6.4 eV, 4.4 at 9.1 eV and 3.2 at 11.8 eV.", "The onsets share the error of HSE06's gap. In our tests on crystals other than halides to which it gave 4 to 6 eV, HSE06 missed 14 measured band gaps by 0.4 eV on average, nearly always too narrow, and 28 edges of absorption by as much, either way.", "The remaining notes are on the crystal's structure and ground state.", "Only estimates put some other structures of this formula higher, so one may still be lower. They rest partly on a stored DFT result in the DFT code's r²SCAN+rVV10, shifted by a fit to the scale of the DFT code's r²SCAN, and partly on a structure that a learned potential relaxed, and DFT didn't."]}, "run_times": {"this_property": ["HSE06 single point with band energies (28 atoms, 12 k-points, bands at 6 k-points): 33 s on 32 vCPUs (AMD EPYC).", "r²SCAN single point with independent-particle optics, 2 runs (28 atoms, 36 k-points): 72 s (1 k-point for the optics, 62 empty bands) and 30 min (123 empty bands) on 4 vCPUs (AMD EPYC).", "Together these used 2.4 vCPU-hours."]}}